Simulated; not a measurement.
{"formula": "TlMnBr2Cl", "space_group": "P4/mmm", "property": "refractive index and optical absorption", "method": {"name": "r²SCAN+U+rVV10 by independent particles, moved to HSE06's gap, without excitons, local fields, phonons or spin–orbit coupling", "program": "dft", "known_error": "We have no test on magnets, and in our tests on 54 other crystals with direct gaps over 1.2 eV, it missed the refractive index measured below the gap by 3% on average."}, "notes": ["In a magnet one shift for all transitions is crude, and those within an ion's own shell, which colour many such crystals, are missing. If p, d or f levels of Tl form a band edge, spin–orbit coupling mixes them, which can brighten a weak or forbidden transition, though not one that parity forbids, and can shrink the spread between polarisations.", "Spin–orbit coupling, which is left out, narrows the band gap by an estimated 0.38 eV, and may move the onsets by as much.", "The onsets share the error of HSE06's gap. In our tests on 44 magnetic insulators of 3d metals, HSE06 missed the measured gap, mostly an edge of absorption, by 0.7 eV on average, and was usually too wide.", "The remaining notes are on the crystal's structure and ground state.", "In our tests on five chlorides and bromides, the gap in r²SCAN with a U was up to 1.5 eV too narrow.", "With spin–orbit coupling a gap in r²SCAN+U+rVV10 is usually too narrow, so it needn't be nearer the real one than the gap without.", "r²SCAN+U+rVV10 can choose the wrong magnetic order, or give one to a crystal that really has none."], "structure": {"cell": {"a": 5.319, "c": 4.907}, "sites": [["Tl", "1a", 0, 0, 0], ["Mn", "1d", 0.5, 0.5, 0.5], ["Br", "2e", 0, 0.5, 0.5], ["Cl", "1c", 0.5, 0.5, 0]], "relaxed_in": "r²SCAN+U+rVV10 (U = 1.7 eV on Mn)", "starting_structure": "a calculated one from the Alexandria database"}, "values": {"refractive_index_at_long_wavelengths": 2.05, "electronic_permittivity": 4.21, "refractive_index_at_589_nm": 2.12, "birefringence_at_long_wavelengths": 0.001, "birefringence_at_589_nm": 0.001, "abbe_number": 22, "onset_of_direct_absorption_at_1_per_μm_eV": 4.69, "onset_above_band_gap_eV": 0.43, "onset_of_direct_absorption_at_10_per_μm_eV": 5.03, "direct_absorption_at_589_nm_per_μm": 0, "efficiency_of_an_ideal_solar_cell_0.5_μm_thick_by_direct_absorption_percent": 0.0}, "ground_state": {"method": "r²SCAN+U+rVV10", "program": "dft", "energy_above_hull_meV_per_atom": 41, "magnetic_order": "antiferromagnetic"}, "notes_on_the_results": {"notes": ["Every transition is moved up by 0.62 eV, which makes the least direct gap 4.39 eV, as in HSE06. The band gap in HSE06 is 4.26 eV, and without phonons nothing is absorbed between the two.", "The transition across r²SCAN+U+rVV10's least direct gap is forbidden or nearly so: its Kane energy 2|p|²/m is under 0.01 eV. The first transition at that point whose mean Kane energy is 1 eV or more lies 0.21 eV higher.", "Some polarisation reaches 1 per μm at 4.62 eV, and at 4.72 eV all of them do, a spread of 0.10 eV. By axis, it is first reached at 4.72 eV across c and 4.62 eV along c.", "Up to 11 eV, the mean ε₂, smoothed by 0.1 eV, has peaks of 9.7 at 6.1 eV and 3.6 at 10.3 eV."]}, "run_times": {"this_property": ["HSE06 single point with band energies (10 atoms, 3×3×3 k-mesh, bands at 4 k-points, spin-polarised): 29 s on 16 vCPUs (Intel Xeon).", "r²SCAN+U+rVV10 single point with independent-particle optics (10 atoms, 5×5×5 k-mesh, 109 bands, k·p interpolation between the k-points, spin-polarised): 1.9 min on 4 vCPUs (Intel Xeon).", "r²SCAN+U+rVV10 single point with independent-particle optics (10 atoms, 5×5×5 k-mesh, 1 k-point for the optics, 35 empty bands, spin-polarised): 45 s on 4 vCPUs (Intel Xeon).", "Together these used 18 vCPU-minutes."]}}